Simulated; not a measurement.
{"formula": "Ra3Np2N6", "space_group": "I4/mmm", "property": "electric field gradients and quadrupole couplings", "method": {"name": "r²SCAN", "program": "dft", "known_error": "In our tests on 74 crystals, none a known magnet or with a U, 83 quadrupole couplings lay typically 10% from the measured ones, but small ones can be far off, and in four salts with nearly degenerate d orbitals Fe's Mössbauer splittings were mostly 1.6 to 3 times too large."}, "notes": ["The gradients are for atoms at rest. Vzz is the tensor's principal value of largest size. A coupling is the size of eQVzz/h, for the isotope's tabulated quadrupole moment Q (Stone, IAEA, INDC(NDS)-0833, 2021). A site's number counts its element's sites in the structure's order.", "Spin–orbit coupling is left out, which can move the gradients at and beside Np. In our tests it moved some heavy elements' by next to nothing, and Bi's in Bi₂Se₃ by over half.", "We haven't compared a gradient at Ra1 and Ra2 with measurement, so the known error doesn't cover it.", "The gradients are those of the magnetic state, whose order, uneven filling of the orbitals or slight distortion can give a site a gradient or an asymmetry that the structure's symmetry forbids. Where it makes a site's atoms differ, the largest is given. An NQR line leaves out the hyperfine field of that order, which would split it.", "The remaining notes are on the crystal's structure and ground state.", "Nearly all the compounds of Ra from which the hull is built are copies of like elements' compounds, so a missing competing phase is likelier than usual.", "A partly filled 5f shell has several states in r²SCAN, and a calculation can end in one that is up to 0.1 eV per atom above the lowest, with another gap and another ranking of the magnetic orders. In our tests, r²SCAN's volumes for metals with moments on uranium, plutonium or americium ran from 6% too small to 15% too large.", "The ground state's moments on neptunium are the spins alone, without the orbital moments that spin–orbit coupling brings. The real moments on neptunium, and their order, may be quite different, and in many such metals they vanish.", "DFT can miss strong correlation in the 5f bands of neptunium, so the real states at the Fermi level may be quite different.", "r²SCAN can give a metal moments that are too large, or that the real one lacks, and can choose the wrong order."], "values": {"sites": {"Ra1": {"Vzz_1e21_V_per_m2": -49.2, "asymmetry": 0.0}, "Ra2": {"Vzz_1e21_V_per_m2": -3.11, "asymmetry": 0.02}, "Np": {"Vzz_1e21_V_per_m2": null}, "N1": {"Vzz_1e21_V_per_m2": -1.69, "asymmetry": 0.01, "Vzz_axis": "along c (towards a neighbouring Np)", "isotope": "14N", "quadrupole_coupling_size_MHz": 0.836, "highest_NQR_line_MHz": 0.628}, "N2": {"Vzz_1e21_V_per_m2": 0.69, "asymmetry": 0.5, "Vzz_axis": "along c", "isotope": "14N", "quadrupole_coupling_size_MHz": 0.34, "highest_NQR_line_MHz": 0.298}}}, "structure": {"cell": {"a": 4.335, "c": 23.081}, "sites": [["Ra", "2a", 0, 0, 0], ["Ra", "4e", 0, 0, 0.1865], ["Np", "4e", 0, 0, 0.4024], ["N", "4e", 0, 0, 0.3167], ["N", "8g", 0, 0.5, 0.091]], "relaxed_in": "r²SCAN", "starting_structure": "a guess, made by putting other elements into another crystal's structure, with its cell estimated from like compounds, by learned potentials and a fit to DFT's volumes"}, "ground_state": {"method": "r²SCAN", "program": "dft", "energy_above_hull_meV_per_atom": 36, "magnetic_order": "antiferromagnetic"}, "notes_on_the_results": {"notes": ["In 10²¹ V/m², Vzz comes out as +97.3 (asymmetry 0.00) at Np. That isn't given as a value, since the f shell may be partly filled, and this calculation can't be relied on for which of its orbitals are filled.", "By Löwdin's projections, N1's p orbital along the axis of Vzz holds 1.30 electrons, and the two across it 1.32 each on average; N2's p orbital along the axis of Vzz holds 1.32 electrons, and the two across it 1.29 each on average. These counts move charge from anions to cations, so they compare only between sites with like neighbours, and to about 0.03 electron. In our tests an imbalance of under 0.2 electron followed the gradient poorly.", "At Ra1 and Ra2, a coarser mesh of k-points may change the gradient by up to a quarter, or by 0.04 × 10²¹ V/m² where it is small."]}, "run_times": {"this_property": ["r²SCAN single point with electric field gradients, 2 runs (22 atoms, spin-polarised): 94 s (216 k-points) and 3.3 min (540 k-points) on 16 vCPUs (Intel Xeon).", "r²SCAN single point (22 atoms, 256 k-points, spin-polarised): 34 min on 32 vCPUs (Intel Xeon).", "Together these used 20 vCPU-hours."]}}